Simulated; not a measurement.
{"formula": "Cs2RbPbBr5", "space_group": "Immm", "property": "refractive index and optical absorption", "method": {"name": "r²SCAN with spin–orbit coupling, by independent particles, with the shift that would give HSE06's gap without the coupling, and without excitons, local fields or phonons", "program": "dft", "known_error": "In our tests it missed 15 measured gaps of compounds of Tl, Pb or Bi by 0.4 eV on average, mostly too low, and eight refractive indices were 4% too high."}, "notes": ["Each transition is smeared by 0.1 eV, which limits how well an onset is placed.", "In our tests on five halides of Tl or Pb, HSE06's gap with the coupling was 0.4 to 1.0 eV narrower than the measured one.", "The remaining notes are on the crystal's structure and ground state.", "Without spin–orbit coupling, the gap in r²SCAN+rVV10 of a halide of Tl or Pb is typically about 10% too narrow.", "With spin–orbit coupling a gap in r²SCAN+rVV10 is usually too narrow, so it needn't be nearer the real one than the gap without."], "structure": {"cell": {"a": 5.73, "b": 8.047, "c": 17.315}, "sites": [["Cs", "4i", 0, 0, 0.2964], ["Rb", "2b", 0, 0.5, 0.5], ["Pb", "2d", 0.5, 0, 0.5], ["Br", "2c", 0.5, 0.5, 0], ["Br", "8l", 0, 0.2414, 0.1252]], "relaxed_in": "r²SCAN+rVV10", "starting_structure": "a calculated one from the Alexandria database"}, "values": {"refractive_index_at_long_wavelengths": 1.82, "electronic_permittivity": 3.33, "refractive_index_at_589_nm": 1.93, "refractive_index_at_589_nm_by_polarisation": {"along a": 2.08, "along b": 1.85, "along c": 1.87}, "birefringence_at_long_wavelengths": 0.115, "birefringence_at_589_nm": 0.232, "abbe_number": 5.8, "onset_of_direct_absorption_at_1_per_μm_eV": 2.83, "onset_above_band_gap_eV": 0.1, "onset_of_direct_absorption_at_10_per_μm_eV": 2.83, "direct_absorption_at_589_nm_per_μm": 0, "efficiency_of_an_ideal_solar_cell_0.5_μm_thick_by_direct_absorption_percent": 6.1}, "ground_state": {"method": "r²SCAN+rVV10", "program": "dft", "energy_above_hull_meV_per_atom": 85, "magnetic_order": "none"}, "notes_on_the_results": {"notes": ["Every transition is moved up by 0.33 eV, which without the coupling would make the least direct gap 3.46 eV, as in HSE06. The coupling narrows r²SCAN's least direct gap by 0.63 eV, to 2.50 eV, which the shift makes 2.83 eV. It narrows r²SCAN's band gap by 0.63 eV, and the same change turns the 3.37 eV in HSE06 into 2.74 eV.", "All polarisations reach 1 per μm together, at 2.83 eV.", "Up to 10 eV, the mean ε₂, smoothed by 0.1 eV, has 5 peaks, of which the lowest in energy and the most prominent are 2.1 at 3.0 eV, 3.1 at 4.7 eV, 3.1 at 6.2 eV and 2.8 at 8.2 eV.", "Sunlight (AM1.5G) offers 3.7 mA/cm² above the band gap of 2.74 eV, of which a film 500 nm thick on a mirror, with no reflection at its front, absorbs 2.7 by direct transitions. With only the radiative loss of a perfect absorber with that gap, a film's efficiency would be 6.1%.", "Without the coupling, by the same functional and shift, absorption would reach 1 per μm at 3.46 eV, which is 0.09 eV above its band gap of 3.37 eV; the spread between polarisations would be 0.84 eV; the index at 589 nm would be 1.86; the Abbe number would be 14.1; a film's efficiency would be 1.4%."]}, "run_times": {"this_property": ["r²SCAN single point, 2 runs (9 atoms): 6 s (24 k-points) and 25 s (120 k-points) on 4 vCPUs (Intel Xeon).", "r²SCAN single point with band energies, 2 runs (9 atoms, 24 k-points): 9 s (bands at 33 k-points) and 14 s (bands at 60 k-points) on 4 vCPUs (Intel Xeon).", "HSE06 single point with band energies (9 atoms, 16 k-points, bands at 2 k-points): 13 s on 16 vCPUs (Intel Xeon).", "r²SCAN+SOC single point with band energies (9 atoms, 24 k-points, with a search for the band edges over many further k-points): 13 s on 16 vCPUs (Intel Xeon).", "r²SCAN+SOC single point with independent-particle optics (9 atoms, 72 k-points, 1,944-point k-mesh for the optics, 208 bands): 15 min on 16 vCPUs (Intel Xeon).", "r²SCAN single point with independent-particle optics (9 atoms, 72 k-points, 1,944-point k-mesh for the optics, 104 bands): 63 s on 16 vCPUs (Intel Xeon).", "r²SCAN single point with independent-particle optics (9 atoms, 48 k-points, 104 bands, k·p interpolation between the k-points): 32 s on 4 vCPUs (Intel Xeon).", "Together these used 4.6 vCPU-hours."]}}